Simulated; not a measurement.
{"material": "amorphous SiO₂/largely crystalline HfO₂ with an oxide layer of Ca", "family": "dipole layers between amorphous silica and largely crystalline hafnia", "design": {"dopant": "Ca", "codopant": null, "share": 50}, "added_cations_1e14_per_cm2": {"Ca": 7.26}, "method": "Learned potentials made this structure. NEP89 quenched the two films, and PET-MAD relaxed them, and then, with every mass set to 25 u, melted the middle of the stack at 5000 K, held it at 3200 K for 4.5 ps, cooled it to 1400 K in 9 ps and then to 100 K, and relaxed it. r²SCAN at 500 eV (PAW, Γ point, dipole correction) then relaxed it for up to 12 steps, towards 0.12 eV/Å. Atoms tagged 0 stayed where the potentials put them, and those tagged 2 moved as one body. The undoped stacks' and crystalline oxides' values were calculated beforehand in the DFT code, with the same PAW files. A threshold shift is the vacuum step of a blank, which is the same stack with a layer of HfO₂, less this stack's.", "check_against_measurements": "This method missed its check: for six elements, differences between mean shifts were 0.32 V off, where 0.25 was allowed and predicting no change gives 0.44. That supports a large change's direction, and not its size. The other quantities are unchecked. No measured shift was compared for Ca.", "limits": "There is no silicon channel, gate metal or fixed charge, and the layer was put at the interface by hand. The potentials have no explicit long-range electrostatics. PET-MAD's energies favour large dipoles more than r²SCAN's do, so it probably exaggerates differences between layers. The slab's free faces can set its gap. The melt's height is fixed by an assumed volume for each oxide, which the added thickness mostly repeats.", "note": "This is one small glass. Its step scatters from glass to glass by 0.6 to 1.2 V, depending on the layer, so only the mean of many is a prediction. A state's shares are as the DFT code divides it among the atoms, and another division would give other shares.", "zero_of_the_shifts": "The blank only adds HfO₂ to HfO₂, which should shift nothing, yet its vacuum step lies 0.26 ± 0.05 V from that of the stack with no layer, for an unknown cause. So the zero of these shifts is unsure by about that much, and those from the blank were mostly more negative than the measured ones.", "threshold_shift_of_all_cells_V": {"mean": -0.842, "standard_error": 0.079, "cells": 128, "mean_from_the_stack_with_no_layer": -0.578}, "r2SCAN": {"vacuum_step_hafnia_less_silica_eV": -0.919, "slab_gap_eV": 4.387, "highest_filled_state_shares": {"Si": 0.04, "O": 0.94, "Hf": 0.01, "Ca": 0.01}, "lowest_empty_state_shares": {"Si": 0.0, "O": 0.39, "Hf": 0.6, "Ca": 0.0}, "threshold_shift_V": -1.056, "largest_force_left_eV_per_angstrom": 0.169, "dopants": {"Ca": {"effective_coordination_number": 5.0, "oxygen_bond_angstrom": 2.339, "share_of_its_oxygens_on_Si": 0.52, "share_of_its_oxygens_on_Hf": 0.64}}, "Si_O_Si_bridges": 42, "oxygens_on_one_Si": 12, "O_O_bonds": 0}, "structure_from_the_learned_potentials": {"cell_angstrom": [10.5, 10.5, 29.0], "elements": "Si Si O O O Si O Si Si O O Si O O Si O O O O O O Si O O Si Si Si Si O O O Si O O O O Si O Si O O O O O Si O O O Si O O Si O Si O O Si O O O Si O Si O O O O O Si O Si O O O O Hf O Hf O Hf O O Hf O Hf Hf O O Hf O O O Hf O Hf O Hf O O O Hf O Hf O Hf Hf O Hf O O O O O O O O O O O O Hf O O O O Hf Hf O O Hf O O O Hf Hf Hf O Hf O O Hf O O O Ca O Ca O O O Ca O Ca Ca Ca O O Ca O Ca", "tags": "0110110001000111101101101011110110011101111111001001001110100000110001002121111122221222211212122111112211122121112121212212121212222122211122111111111111111111", "positions_angstrom": [[5.265, 9.789, 6.377], [7.51, 5.807, 9.418], [1.274, 6.525, 13.714], [4.364, 3.748, 6.782], [8.575, 5.312, 10.527], [1.251, 5.156, 12.758], [2.082, 4.79, 7.433], [4.171, 7.804, 8.391], [0.012, 1.104, 7.104], [4.403, 10.205, 11.654], [4.382, 6.175, 8.11], [0.307, 8.926, 6.113], [2.952, 1.602, 7.587], [7.926, 1.348, 12.612], [9.17, 8.495, 11.579], [7.884, 3.952, 12.972], [6.822, 6.236, 13.115], [5.263, 8.869, 7.755], [9.437, 3.008, 11.114], [9.968, 9.786, 11.866], [6.665, 4.502, 8.903], [3.908, 8.605, 11.434], [1.774, 2.933, 9.335], [0.81, 10.486, 6.216], [7.354, 0.301, 16.735], [8.231, 9.89, 6.35], [10.312, 7.344, 14.149], [6.523, 7.268, 11.909], [0.471, 4.03, 13.567], [1.985, 0.794, 12.695], [0.596, 0.721, 8.602], [6.621, 4.733, 13.724], [0.602, 5.236, 11.278], [3.448, 6.298, 5.742], [4.139, 8.991, 5.451], [7.518, 8.576, 11.954], [3.211, 0.839, 11.677], [6.716, 2.804, 10.861], [2.056, 1.378, 8.92], [2.471, 8.373, 11.956], [9.258, 8.095, 9.984], [8.579, 10.095, 15.974], [6.537, 6.709, 10.374], [5.212, 4.157, 13.174], [9.934, 4.472, 10.47], [3.928, 2.26, 12.038], [1.498, 8.148, 5.322], [10.365, 4.466, 8.909], [7.946, 2.746, 11.878], [6.758, 9.815, 5.691], [2.825, 8.132, 7.532], [5.782, 3.493, 9.762], [8.307, 6.558, 8.202], [2.994, 7.885, 5.925], [4.1, 8.122, 9.92], [2.757, 0.66, 10.13], [4.112, 3.87, 12.042], [8.932, 0.849, 6.741], [9.568, 7.331, 12.702], [9.318, 9.075, 5.424], [3.603, 5.219, 7.002], [0.397, 2.699, 6.994], [4.455, 2.186, 7.389], [5.073, 0.924, 6.552], [4.584, 4.274, 10.549], [2.792, 4.629, 12.572], [5.297, 2.321, 8.788], [10.45, 8.149, 7.531], [1.056, 3.74, 8.102], [5.08, 7.858, 12.295], [9.045, 8.014, 8.361], [8.076, 9.159, 7.783], [2.194, 5.619, 23.618], [4.146, 9.772, 18.088], [9.189, 5.618, 23.615], [7.423, 0.556, 19.627], [5.736, 9.72, 20.104], [4.159, 5.558, 19.594], [2.236, 4.69, 19.936], [3.884, 0.054, 16.137], [9.182, 2.809, 23.674], [2.188, 0.368, 23.624], [0.44, 1.66, 23.252], [0.444, 0.406, 21.669], [9.207, 3.071, 18.451], [9.196, 9.498, 22.155], [9.194, 0.37, 23.626], [0.44, 3.133, 21.866], [3.941, 6.908, 23.251], [3.95, 4.426, 17.954], [6.982, 7.056, 17.825], [5.691, 8.058, 23.678], [7.451, 5.76, 19.431], [5.687, 0.368, 23.611], [2.265, 8.541, 18.106], [7.449, 0.401, 21.668], [2.192, 4.246, 22.147], [7.729, 4.317, 17.969], [0.07, 1.601, 17.685], [3.762, 1.759, 17.466], [3.972, 0.767, 19.485], [5.727, 1.69, 19.404], [9.187, 4.244, 22.149], [7.427, 5.655, 21.669], [0.315, 5.683, 19.532], [0.058, 0.308, 16.036], [0.472, 9.588, 17.813], [5.684, 4.248, 22.151], [2.194, 2.81, 23.675], [9.203, 6.833, 19.289], [2.191, 8.06, 23.677], [0.166, 8.801, 14.789], [2.132, 9.653, 19.914], [7.082, 9.755, 17.983], [7.446, 8.379, 21.866], [9.146, 1.75, 19.902], [5.687, 5.616, 23.629], [9.171, 9.774, 19.993], [3.929, 0.399, 21.663], [0.348, 4.244, 18.081], [5.692, 9.49, 22.148], [5.684, 2.808, 23.675], [2.838, 8.661, 16.212], [3.942, 8.375, 21.858], [10.168, 1.781, 14.817], [3.936, 1.659, 23.245], [2.345, 3.24, 17.974], [3.938, 3.123, 21.85], [5.776, 4.44, 19.997], [7.441, 6.908, 23.253], [0.444, 8.379, 21.856], [0.446, 5.656, 21.664], [7.434, 3.128, 21.856], [0.346, 0.405, 19.477], [0.444, 6.912, 23.247], [2.193, 9.496, 22.149], [3.946, 5.652, 21.667], [5.634, 8.272, 18.644], [2.135, 1.74, 19.495], [4.28, 10.184, 14.296], [7.437, 1.662, 23.247], [9.196, 8.058, 23.678], [2.047, 3.787, 16.108], [9.195, 4.417, 20.066], [5.827, 3.194, 17.347], [3.831, 7.246, 18.512], [2.229, 9.232, 13.904], [7.802, 1.634, 17.6], [6.86, 4.424, 15.252], [1.169, 6.871, 18.105], [10.24, 1.206, 12.544], [9.793, 6.386, 15.36], [9.202, 3.998, 14.948], [9.054, 7.961, 17.321], [1.951, 2.5, 14.372], [5.792, 6.934, 20.062], [2.008, 0.598, 15.611], [6.229, 10.388, 13.255], [6.02, 0.637, 15.927], [1.606, 5.915, 16.068]]}, "structure_after_r2SCAN": {"cell_angstrom": [10.5, 10.5, 29.0], "elements": "Si Si O O O Si O Si Si O O Si O O Si O O O O O O Si O O Si Si Si Si O O O Si O O O O Si O Si O O O O O Si O O O Si O O Si O Si O O Si O O O Si O Si O O O O O Si O Si O O O O Hf O Hf O Hf O O Hf O Hf Hf O O Hf O O O Hf O Hf O Hf O O O Hf O Hf O Hf Hf O Hf O O O O O O O O O O O O Hf O O O O Hf Hf O O Hf O O O Hf Hf Hf O Hf O O Hf O O O Ca O Ca O O O Ca O Ca Ca Ca O O Ca O Ca", "tags": "0110110001000111101101101011110110011101111111001001001110100000110001002121111122221222211212122111112211122121112121212212121212222122211122111111111111111111", "positions_angstrom": [[5.265, 9.789, 6.377], [7.549, 5.778, 9.408], [1.518, 6.446, 13.711], [4.364, 3.748, 6.782], [8.605, 5.273, 10.531], [1.322, 5.004, 12.922], [2.082, 4.79, 7.433], [4.171, 7.804, 8.391], [0.012, 1.104, 7.104], [4.477, 10.141, 11.591], [4.382, 6.175, 8.11], [0.307, 8.926, 6.113], [2.952, 1.602, 7.587], [8.067, 1.314, 12.66], [9.319, 8.476, 11.554], [7.953, 3.879, 13.03], [6.924, 6.177, 13.003], [5.263, 8.869, 7.755], [9.51, 2.949, 11.128], [9.958, 9.871, 11.683], [6.665, 4.502, 8.903], [3.969, 8.552, 11.412], [1.78, 2.935, 9.329], [0.81, 10.486, 6.216], [7.969, -0.093, 16.809], [8.231, 9.89, 6.35], [10.672, 7.382, 14.164], [6.614, 7.23, 11.846], [0.654, 4.073, 14.042], [2.156, 0.674, 12.756], [0.596, 0.721, 8.602], [6.703, 4.726, 13.699], [0.579, 5.052, 11.479], [3.448, 6.298, 5.742], [4.139, 8.991, 5.451], [7.663, 8.483, 11.926], [3.296, 0.777, 11.662], [6.824, 2.751, 10.855], [2.056, 1.378, 8.92], [2.556, 8.33, 11.988], [9.342, 8.016, 9.97], [9.212, 9.755, 16.061], [6.575, 6.718, 10.309], [5.284, 4.123, 13.196], [9.964, 4.417, 10.498], [4.099, 2.15, 12.034], [1.498, 8.148, 5.322], [10.365, 4.466, 8.909], [8.047, 2.701, 11.911], [6.758, 9.815, 5.691], [2.825, 8.132, 7.532], [5.85, 3.451, 9.784], [8.307, 6.558, 8.202], [2.994, 7.885, 5.925], [4.107, 8.08, 9.909], [2.773, 0.673, 10.133], [4.198, 3.763, 12.077], [8.932, 0.849, 6.741], [9.822, 7.445, 12.766], [9.318, 9.075, 5.424], [3.603, 5.219, 7.002], [0.397, 2.699, 6.994], [4.455, 2.186, 7.389], [5.073, 0.924, 6.552], [4.658, 4.22, 10.596], [2.802, 4.368, 12.604], [5.297, 2.321, 8.788], [10.45, 8.149, 7.531], [1.056, 3.74, 8.102], [5.184, 7.841, 12.244], [9.045, 8.014, 8.361], [8.076, 9.159, 7.783], [2.903, 5.061, 23.65], [4.831, 9.308, 18.111], [9.899, 5.061, 23.647], [8.14, 0.049, 19.685], [6.451, 9.16, 20.146], [4.844, 5.077, 19.628], [2.893, 4.201, 19.95], [4.497, -0.254, 16.205], [9.892, 2.252, 23.706], [2.898, -0.189, 23.656], [1.15, 1.103, 23.284], [1.154, -0.151, 21.7], [9.918, 2.601, 18.45], [9.906, 8.94, 22.187], [9.904, -0.188, 23.658], [1.149, 2.576, 21.898], [4.651, 6.351, 23.282], [4.637, 3.916, 18.06], [7.718, 6.61, 17.908], [6.4, 7.501, 23.709], [8.14, 5.278, 19.441], [6.396, -0.189, 23.643], [2.936, 8.086, 18.094], [8.159, -0.156, 21.7], [2.902, 3.689, 22.179], [8.498, 3.902, 17.796], [0.866, 1.255, 17.794], [4.389, 1.311, 17.635], [4.614, 0.243, 19.565], [6.394, 1.145, 19.539], [9.896, 3.686, 22.18], [8.137, 5.097, 21.7], [0.991, 5.228, 19.565], [0.691, -0.006, 16.071], [1.174, 9.222, 17.854], [6.394, 3.691, 22.183], [2.903, 2.253, 23.707], [9.872, 6.362, 19.464], [2.901, 7.503, 23.708], [0.723, 8.808, 14.703], [2.855, 9.145, 19.943], [7.723, 9.298, 18.012], [8.155, 7.822, 21.897], [9.86, 1.258, 19.934], [6.396, 5.059, 23.661], [9.857, 9.247, 19.974], [4.639, -0.158, 21.695], [0.976, 3.898, 18.021], [6.402, 8.932, 22.179], [6.394, 2.251, 23.707], [3.451, 8.384, 16.216], [4.652, 7.818, 21.89], [10.67, 1.476, 14.97], [4.646, 1.102, 23.276], [2.983, 2.802, 18.034], [4.648, 2.565, 21.882], [6.51, 3.918, 19.964], [8.15, 6.35, 23.284], [1.154, 7.822, 21.887], [1.155, 5.098, 21.695], [8.143, 2.571, 21.888], [1.07, -0.022, 19.535], [1.154, 6.355, 23.278], [2.903, 8.939, 22.181], [4.655, 5.094, 21.698], [6.289, 7.78, 18.668], [2.805, 1.265, 19.635], [4.84, 10.016, 14.328], [8.146, 1.105, 23.278], [9.906, 7.501, 23.71], [2.796, 3.416, 16.191], [9.885, 3.9, 20.063], [6.44, 2.626, 17.727], [4.474, 6.767, 18.56], [2.832, 9.022, 14.013], [8.472, 1.178, 17.745], [6.922, 4.635, 15.248], [1.769, 6.459, 18.117], [10.367, 1.076, 12.745], [10.092, 6.525, 15.434], [9.077, 4.41, 15.405], [9.706, 7.786, 17.691], [2.247, 2.304, 14.437], [6.472, 6.411, 20.078], [2.633, 0.372, 15.657], [6.468, 10.285, 12.963], [6.604, 0.35, 16.125], [1.768, 5.332, 16.062]]}, "run_times": ["melt and quench of 2 cells with the learned potential PET-MAD, 64 runs (160 atoms): 2,224 to 5,007 s each on 4 vCPUs (AMD EPYC, Intel Xeon).", "r²SCAN relaxation, 128 runs (160 atoms): 94 to 841 s each on 16 vCPUs (AMD EPYC, Intel Xeon).", "HSE06 single point, 4 runs (160 atoms): 440 to 697 s each on 16 vCPUs (AMD EPYC, Intel Xeon)."]}